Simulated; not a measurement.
{"property": "capture of carriers at a defect's level", "host": "monoclinic HfO₂", "formula": "HfO2", "space_group": "P2_1/c", "defect": "Sn on a site of Hf next to W on a site of Hf", "symbol": "Sn_Hf–W_Hf", "level": "(-2/-3)", "series": ["Capture at the levels of Sn_Hf–W_Hf in monoclinic HfO₂", "Capture at the (-2/-3) level of Sn_Hf in monoclinic HfO₂, alone and with a neighbouring defect", "Capture at the (-2/-3) level of W_Hf in monoclinic HfO₂, alone and with a neighbouring defect"], "method": "Every value is calculated by DFT, and not measured, in our plane-wave PAW DFT code. Each is under its method's name: the screened hybrid HSE06; DD-r²SCAN, which is r²SCAN with a share of 1/ε∞ = 0.22 of unscreened exact exchange; the middle-range hybrid HISS; or plain r²SCAN, whose gap is too narrow. The cell has 144 sites, on r²SCAN's lattice, with one mean-value k-point and smooth cutoffs centred on 510 eV (HSE06 and HISS) and 540 eV (DD-r²SCAN and r²SCAN). Each charge's start came from a search of many sites, shapes and spins in r²SCAN and HSE06, on an earlier build. HSE06 relaxed those starts. To find two states that a downhill path joins, one charge's structure is then given the other charge and relaxed. Each method relaxed both states at those spins, and followed each along the line through the minima, with closed shells kept unpolarised. Lower electronic states were searched for at both minima's structures, and not at the other points. The points take a looser SCF tolerance than the default, which moved a test's energy by under 0.2 meV. Where the carrier leaves its orbital on the defect, the difference of the two curves is extended as a straight line. Levels have Kumagai and Oba's correction (Phys. Rev. B 89, 195205), and count from that method's own band edges. The ions beyond the cell are added, as a second vibration that a point charge displaces, to the relaxation energies, Huang–Rhys factors, light, barriers and cross-sections. Cross-sections follow Alkauskas, Yan and Van de Walle (Phys. Rev. B 90, 075202), on each method's anharmonic curves. All take HSE06's electron–phonon coupling with the bands within 26 meV of the edge, uncorrected for the cell's charge, and a point charge's Sommerfeld factor at HSE06's harmonic mean mass. That analysis is by our own code. There is no spin–orbit coupling, dispersion term, vibrational entropy or narrowing of the gap by vibrations.", "lab_check": {"result": "This kind missed most of the marks that were set before it was compared with measurements. Only its levels passed. The figures are HSE06's, mostly for Si, Ge and GaN, and no gate oxide or silicon nitride was checked.", "levels": "Passed in HSE06 and DD-r²SCAN, and missed in the other two. 55 of 57 were found, and missed by 0.13 eV on average (10% of the gap), and by up to 0.67. DD-r²SCAN's missed by 0.13, HISS's by 0.18 and r²SCAN's by 0.28. Differences within a host missed by 0.14 eV, which is 90% of their mean size, though those over 0.2 eV had the right sign in 93% of pairs. The only three in oxides (Ga₂O₃ and ZnO) were all about 0.4 eV too shallow (34 to 71% of their depth). HSE06's gaps of GaN and AlN are 8% too narrow, and the other hybrids' 5 to 16% too wide. Oxides' gaps may be further off.", "relaxation_energies": "Missed. 20 were too large by 0.17 eV on average (53% of the measured mean), as an offset and not a factor, and the other hybrids' were larger still. In GaN about 0.07 eV of that comes from how the measured ones are defined. Changes within a host were good to 28%, and those over 0.1 eV had the right sign in 96% of pairs. Ten phonon energies were 37% too low, largely as they leave out the ions beyond the cell.", "light": "Missed. All 16 energies were too low, by 0.45 eV on average (17%; DD-r²SCAN's missed by 12% and HISS's by 11%) and by up to 1.3 in ZnO, though changes over 0.2 eV within a host all had the right sign. Ten widths in GaN were within 11% on average, but their order was unreliable.", "cross_sections": "Missed badly. 30 of 44 got a value. The 16 that release under three times their relaxation energy were off by a median factor of 10, and by up to 10⁵. The other 14 were off by a median factor of about 6,000, and by up to 10¹⁰ or more, nearly all too low, as were all 7 at attractive centres.", "barriers": "Missed. The cross-sections' own had a value for only 11, which missed by 0.02 eV on average, or as much as their size. Of the 16 classical barriers on the curves, 8 were under 0.1 eV, and the rest were 0.12 to 2.3 eV. So a high barrier or a small cross-section here doesn't show that the real capture is slow."}, "known_error": "A random sample, of 69 levels of 25 defects, was repeated in HSE06 in a cell about twice as large, at one k-point. In gaps over 2 eV the levels moved by 0.3% of the gap on average, the relaxation energies by 1.5% of their mean and the barriers by 5% of theirs. In narrower gaps those were 1.3%, 7% and 27%, the last mostly in a few cases. Cross-sections typically moved under twofold, but at worst by over 10⁵ (in Ge). By the later, fuller set of those repeats, about one in nine distances between the minima, and one in seven Huang–Rhys factors, moved by 10% or more. Searching 26 crossings in all coordinates changed their barriers by about 20% of their mean, and lowered 5 by over 0.1 eV. In a small cell, VASP's HSE06 repeated 172 sums of the two relaxation energies to 0.3% of their mean in the wider gaps, and to 0.5% in the narrower. In one more it ended in another electronic state, and was 55% higher. A barrier that rests on an extended curve is rough. Searching 61 defects again, with three times the random moves, found a lower state at 7 of their 183 stable charges (4%).", "definitions": "Q is the mass-weighted distance along the straight line from the higher charge's minimum (x = 0) to the lower's (x = 1). A charge's relaxation energy is its energy at the other's structure above its own minimum. Its phonon energy is from the cell's curvature along Q about that minimum, and its Huang–Rhys factor counts the phonons in its relaxation. A barrier on the curves is the least classical energy at which the two states meet, with the carrier at its band's edge. Tunnelling or a crossing off the line can make a real activation energy far lower, and a repulsive centre's field adds to it. Marcus's is (released − λ)²/4λ, for the mean relaxation energy λ, where the two are within twofold. A capture is inverted if it releases more than the final charge's relaxation energy. Light's energies are vertical ones, between the level and that band's edge. They're given where they lie in the gap and both charges keep the carrier on the defect, and don't show that it glows. A width is at half height, for a Gaussian. It takes one vibration along the line for all those in the cell, and so is narrower than they would give wherever soft and stiff ones both take part. A cross-section is for direct capture by many phonons alone, into one final structure, and is the coefficient over √(3kT/m), with the density-of-states mass. It leaves out capture through excited or hydrogen-like states, other vibrations, Auger capture and light, so a real one can be far larger. The carrier is taken to be in its band, though many oxides trap holes by themselves. A host's atom between the sites, with an empty site beside it, has sometimes just swung aside by about 1 Å, with its bonds whole. A small v is a vacancy.", "notes_with_values_in_HSE06_unless_they_name_another_method": ["In this host HSE06 traps a hole with no defect, about 0.11 eV from its band's edge. So a defect binds one only by as much as its level is deeper than that.", "Some of these results are doubtful; see the notes after them."], "band_gap_eV": {"HSE06": 5.72, "DD-r²SCAN": 6.58, "HISS": 6.58, "r²SCAN": 4.59}, "level_above_valence_band_eV": {"HSE06": 5.46, "DD-r²SCAN": 5.82, "HISS": 6.03, "r²SCAN": 4.71}, "distance_between_the_minima_u½Å": {"HSE06": 4.34, "DD-r²SCAN": 4.34, "HISS": 4.24, "r²SCAN": 4.38}, "longest_move_of_an_atom_Å": {"HSE06": 0.4, "DD-r²SCAN": 0.39, "HISS": 0.39, "r²SCAN": 0.4}, "part_of_each_relaxation_energy_from_ions_beyond_the_cell_eV": 0.28, "states": [{"charge": -2, "net_spin_μB": 2, "structure_in_HSE06": "One W lies on a 7-fold site of Hf, with 7 O at 1.97 to 2.20 Å. One Sn lies on a 7-fold site of Hf, with 7 O at 2.15 to 2.60 Å. Those two atoms are 3.25 Å apart.", "relaxation_energy_eV": {"HSE06": 1.39, "DD-r²SCAN": 1.44, "HISS": 1.51, "r²SCAN": 1.25}, "phonon_energy_meV": {"HSE06": 30, "DD-r²SCAN": 31, "HISS": 32, "r²SCAN": 29}, "Huang_Rhys_factor": {"HSE06": 40.0, "DD-r²SCAN": 41.0, "HISS": 42.0, "r²SCAN": 37.0}}, {"charge": -3, "net_spin_μB": 3, "structure_in_HSE06": "One W lies on a 7-fold site of Hf, with 6 O at 2.01 to 2.29 Å. One Sn lies on a 7-fold site of Hf, with 7 O at 2.14 to 2.67 Å. Those two atoms are 3.20 Å apart.", "relaxation_is_a_rough_one_from_an_extended_curve_in": "HSE06 and r²SCAN", "relaxation_energy_eV": {"HSE06": 1.26, "DD-r²SCAN": 1.3, "HISS": 1.38, "r²SCAN": 1.13}, "phonon_energy_meV": {"HSE06": 22, "DD-r²SCAN": 23, "HISS": 24, "r²SCAN": 21}, "Huang_Rhys_factor": {"HSE06": 47.0, "DD-r²SCAN": 48.0, "HISS": 50.0, "r²SCAN": 44.0}}], "electron_capture": {"reaction": "Sn_Hf–W_Hf(-2) + e⁻ → Sn_Hf–W_Hf(-3)", "centre": "repulsive", "energy_released_eV": {"HSE06": 0.26, "DD-r²SCAN": 0.76, "HISS": 0.54, "r²SCAN": -0.13}, "barrier_rests_on_an_extended_curve_in": "DD-r²SCAN", "barrier_on_the_curves_eV": {"DD-r²SCAN": 0.09}, "Marcus's_barrier_eV": {"HSE06": 0.21, "DD-r²SCAN": 0.07, "HISS": 0.14, "r²SCAN": 0.37}, "absorbed_light_that_frees_the_carrier_eV": {"HSE06": 1.64, "DD-r²SCAN": 2.2, "HISS": 2.05, "r²SCAN": 1.12}, "direct_multiphonon_cross_section_at_300_K_cm²": {"HSE06": 2e-23, "DD-r²SCAN": 1.5e-20, "HISS": 4.7e-22, "r²SCAN": "under 1e-24"}, "its_range_among_the_hybrids_in_decades": 2.9, "in_HSE06": {"coupling_eV_per_u½Å": 0.007, "coupling_taken_at": "Sn_Hf–W_Hf(-3)", "Sommerfeld_factor_at_300_K": 0.00016, "coefficient_at_300_K_cm³_per_s": 1.8e-16, "cross_section_cm²": {"150 K": "under 1e-24", "450 K": 9.5e-22}, "its_activation_energy_near_300_K_eV": 0.28}}, "hole_capture": {"reaction": "Sn_Hf–W_Hf(-3) + h⁺ → Sn_Hf–W_Hf(-2)", "centre": "attractive", "energy_released_eV": {"HSE06": 5.46, "DD-r²SCAN": 5.82, "HISS": 6.03, "r²SCAN": 4.71}, "barrier_rests_on_an_extended_curve_in": "HSE06, DD-r²SCAN, HISS and r²SCAN", "barrier_on_the_curves_eV": {"HSE06": "over 2.5", "DD-r²SCAN": "over 2.5", "HISS": "over 2.5", "r²SCAN": "over 2.5"}, "Marcus's_barrier_eV": {"HSE06": "over 2.5", "DD-r²SCAN": "over 2.5", "HISS": "over 2.5", "r²SCAN": "over 2.5"}, "emitted_light_eV": {"HSE06": 4.08, "DD-r²SCAN": 4.38, "HISS": 4.52, "r²SCAN": 3.47}, "its_width_at_0_K_eV": {"HSE06": 0.45, "DD-r²SCAN": 0.46, "HISS": 0.48, "r²SCAN": 0.43}, "doubts_on_the_cross_section": "In HSE06 the capture releases over three times its relaxation energy, where one vibration gives far too little, and other routes usually take over. An attractive centre often captures much faster through its hydrogen-like states.", "direct_multiphonon_cross_section_at_300_K_cm²": {"HSE06": "under 1e-24", "DD-r²SCAN": "under 1e-24", "HISS": "under 1e-24", "r²SCAN": "under 1e-24"}, "in_HSE06": {"coupling_eV_per_u½Å": 0.01, "coupling_taken_at": "Sn_Hf–W_Hf(-3)", "Sommerfeld_factor_at_300_K": 45.0}}, "agreement_between_methods": {"the_level_lies": {"in the gap's upper half": "HSE06, DD-r²SCAN and HISS", "outside the gap": "r²SCAN"}, "the_lower_barrier_on_the_curves_is": {"the electron's": "HSE06, DD-r²SCAN, HISS and r²SCAN"}, "the_electron's_capture_is": {"not inverted": "HSE06, DD-r²SCAN, HISS and r²SCAN"}, "the_hole's_capture_is": {"inverted": "HSE06, DD-r²SCAN, HISS and r²SCAN"}, "range_of_λ_among_the_hybrids_as_percent_of_its_mean": 9}, "atoms_in_HSE06": {"orbital_that_takes_the_carrier": "By Löwdin's projections at x = 0.5 and one k-point, which can make like atoms differ, it has 66% on W1 (mostly d), and 2% on the half of the atoms that is furthest from the defect.", "bonds_and_near_distances_that_change_most_Å_from_-2_to_-3": ["O8–W1 2.204 → 2.825", "Hf2–O8 2.343 → 2.205", "O10–Sn1 2.510 → 2.622", "O2–Sn1 2.274 → 2.169", "O7–W1 2.188 → 2.289", "O8–Hf1 2.166 → 2.080"], "columns": "atom | place at x = 0, in Å from the defect's middle | move to x = 1, in Å | moments at x = 0 and 1, in μB | Bader charges likewise", "nearest_atoms": ["W1 | 1.20 -0.19 1.08 | -0.14 0.10 0.17 | 1.50 2.22 | 2.47 2.04", "Sn1 | -1.20 0.19 -1.08 | 0.10 -0.04 -0.01 | 0.01 0.02 | 1.56 1.55", "O1 | 0.61 -0.89 -0.67 | 0.05 -0.08 0.10 | 0.04 0.06 | -1.31 -1.33", "O2 | -0.46 0.91 0.95 | -0.09 0.13 -0.14 | 0.05 0.08 | -1.31 -1.32", "O3 | -0.05 -1.69 1.80 | -0.07 0.04 0.07 | 0.06 0.07 | -1.33 -1.34", "O4 | 1.79 1.29 2.52 | 0.02 0.04 0.06 | 0.05 0.07 | -1.38 -1.40", "O5 | 2.26 -1.20 2.67 | 0.09 -0.06 0.00 | 0.03 0.06 | -1.38 -1.41", "O6 | -0.14 1.91 -1.84 | 0.02 -0.01 -0.02 | 0.00 0.00 | -1.35 -1.35", "O7 | 2.21 1.35 -0.09 | 0.02 0.02 0.02 | 0.03 0.04 | -1.39 -1.40", "O8 | 2.85 -1.30 0.12 | 0.24 -0.21 -0.23 | 0.03 0.05 | -1.38 -1.38", "O9 | -2.13 -1.41 -2.71 | -0.02 -0.02 -0.02 | 0.00 0.00 | -1.39 -1.38", "O10 | -3.04 1.48 0.04 | -0.04 0.00 -0.03 | 0.00 0.00 | -1.40 -1.40", "O11 | -2.60 -1.47 0.19 | 0.00 0.00 0.00 | 0.00 0.00 | -1.39 -1.39", "O12 | -2.59 1.42 -2.91 | 0.00 0.00 -0.01 | 0.00 0.00 | -1.39 -1.40", "Hf1 | 3.78 0.23 -1.09 | -0.02 -0.03 0.01 | 0.01 0.02 | 2.77 2.77", "Hf2 | 1.59 -2.38 -1.54 | 0.04 0.01 0.01 | 0.02 0.03 | 2.75 2.73", "Hf3 | -1.76 2.37 1.52 | -0.04 0.03 -0.02 | 0.02 0.04 | 2.75 2.73"]}, "curves_in_HSE06": {"columns": "x | Q in u½Å | the cell's energy in eV above its own minimum, of Sn_Hf–W_Hf(-2) | of Sn_Hf–W_Hf(-3). Brackets mark a point that the curve leaves out, as one charge's electrons are changing their state there or before it, and a dash one that wasn't obtained.", "points": ["-0.81 | -3.54 | 2.668 | (3.383)", "-0.65 | -2.83 | 1.458 | (2.182)", "-0.47 | -2.04 | 0.645 | (1.380)", "-0.30 | -1.31 | 0.230 | (0.974)", "0.00 | 0.00 | 0.000 | (0.760)", "0.25 | 1.09 | 0.105 | 0.564", "0.50 | 2.17 | 0.359 | 0.268", "0.75 | 3.26 | 0.704 | 0.069", "1.00 | 4.34 | 1.102 | 0.000", "1.36 | 5.89 | (1.682) | 0.144", "1.73 | 7.51 | (2.394) | 0.598", "2.12 | 9.19 | – | 1.398", "2.53 | 10.97 | – | 2.601"]}, "host_crystal": {"primitive_cell_Å": ["5.1136 0.0000 -0.0068", "0.0000 5.1816 0.0000", "-0.8647 0.0000 5.2237"], "supercell_matrix": [[-1, 2, -1], [1, 2, 1], [2, -1, -1]], "nearest_image_Å": 12.4, "means_over_directions_in_r²SCAN": {"optical_permittivity": 4.55, "static_permittivity": 17.6, "mean_longitudinal_optical_phonon_meV": 83}, "masses_of_one_band_and_valley_in_HSE06": {"electron": {"density_of_states": 1.6, "harmonic_mean": 1.3}, "hole": {"density_of_states": 3.1, "harmonic_mean": 2.7}}}, "notes_on_the_results": {"notes_with_values_in_HSE06_unless_they_name_another_method": ["In the search for starts Sn_Hf–W_Hf(-3) had another spin within 0.1 eV, so its spin is undecided.", "In r²SCAN the search's lowest Sn_Hf–W_Hf(-3) had a net spin of 1 μB, but that method's values here are at HSE06's spin.", "In the search for starts this pair at -3 lay above its separated parts at every Fermi level, so there it isn't bound, and would last only while they can't move.", "In DD-r²SCAN the carrier changes its orbital on the defect between the minima. The curves keep to one orbital, so barriers beyond that change are less sure.", "In r²SCAN the level lies outside the gap, so one of the two charges would give up its carrier to a band."]}, "run_times": ["HSE06 relaxation and search for lower electronic states in our DFT code, 3 runs (144 atoms): 39 to 58 s each on one H100.", "HSE06 in our DFT code: both charges' relaxations, the points of both curves, and the searches for lower electronic states (144 atoms): 339 s on one H100.", "HSE06 relaxation of the perfect supercell, and band edges in the primitive cell, in our DFT code (144 atoms): 19 s on one H200.", "HSE06 electron–phonon couplings with the band edges in our DFT code (144 atoms): 122 s on one H100.", "DD-r²SCAN in our DFT code: both charges' relaxations, the points of both curves, and the searches for lower electronic states (144 atoms): 406 s on one H100.", "DD-r²SCAN relaxation of the perfect supercell, and band edges in the primitive cell, in our DFT code (144 atoms): 17 s on one H200.", "HISS in our DFT code: both charges' relaxations, the points of both curves, and the searches for lower electronic states (144 atoms): 405 s on one H100.", "HISS relaxation of the perfect supercell, and band edges in the primitive cell, in our DFT code (144 atoms): 49 s on one H200.", "r²SCAN in our DFT code: both charges' relaxations, the points of both curves, and the searches for lower electronic states (144 atoms): 1,683 s on 32 vCPUs (AMD EPYC 9755).", "r²SCAN relaxation of the perfect supercell, and band edges in the primitive cell, in our DFT code (144 atoms): 20 s on 32 vCPUs (AMD EPYC)."]}